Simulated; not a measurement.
{"step": "Ir(hfac)(CO)2* + O* → Ir(hfac)(CO)* + CO2*", "abbreviations": {"hfac": "hexafluoroacetylacetonate, C5HO2F6"}, "face": "Ir(100)", "about": "Part of a network of reactions for the thermal atomic layer deposition of Ir on itself. The slab was cut from the crystal at rev-vdW-DF2's lattice (a = 3.859 Å), and is 7.7 Å thick, with its lowest 60% of atoms held. In rev-vdW-DF2 its surface energy is 22% above that of the lowest face that was tried, (111). In rev-vdW-DF2's tests of this slab with Cl, CO and an adatom, a finer k-mesh than the energies' moved an energy of adsorption by up to 0.009 eV (0.5%), a wider cell (where the site was the same) by 0.02 eV (0.9%), and more held layers by 0.06 eV (3.3%), where the percentages are of those energies' mean size. This face is as it was cut. A real clean Ir(100) takes on a denser, nearly hexagonal top layer, which many adsorbates undo, and which wasn't calculated.", "method": "Plane-wave PAW DFT in our DFT code. rev-vdW-DF2 made the structures and vibrations, from starts that learned potentials proposed, and r²SCAN+rVV10, optB88-vdW and RPBE are single points on those structures. optB88-vdW is close kin to rev-vdW-DF2, so their agreement shows little, and RPBE has no dispersion, so it binds large fragments too weakly. A star marks what is adsorbed. Each fragment is alone in its cell on a clean face, where a film that grows is crowded and rough. Energies are electronic, with no zero-point energy unless they say so. The slab is Ir125, with its lowest 75 atoms held, in a cell of 1.86 nm² by 27.5 Å, with a dipole correction. Its k-mesh is 2×2 shifted for structures and 3×3 shifted for energies, which are extrapolated from a Gaussian smearing of 0.2 eV. Each energy had a search for lower electronic states. rev-vdW-DF2's also tested for a magnet, and the other methods have spin only where it found one. Reactants and products are each at their lowest found, and apart, from runs that aren't among those timed here. For a metal complex that any cycle doses, a whole silane, H2, O2, O3 and N2O, that is only among the forms in which it lands from the gas.", "search": "The learned potential PET-MAD began 36 scans and 80 guesses with the bonds half made, and refined the lowest.", "known_errors": ["Against 9 binding energies of H, O and small molecules on Ru, Rh and Ir, derived from measurements, the mean absolute error was 0.33 eV (29% of the mean size) in rev-vdW-DF2, 0.49 (43%) in r²SCAN+rVV10, 0.33 (29%) in optB88-vdW and 0.29 (25%) in RPBE. In rev-vdW-DF2, all of them were too strong. RPBE's error is mostly that of NH₃ and two alkanes, which it binds too weakly or not at all. In rev-vdW-DF2, 7 differences between them of over 0.2 eV (0.61 on average) were 25% off, and 100% had the right sign. So rev-vdW-DF2 missed our pass mark (0.2 eV and 25%, with differences under 50% off and 85% right in sign). Trends between faces are barely tested. No measured case had a halogen, a precursor or a large ligand, or was on Mo or a compound.", "In all 26 whole reactions that were checked against tabulated enthalpies (of metal halides, carbonyls and RuO₄), all four methods put the way from the gaseous precursor to the film too far uphill, by a mean 1.6 to 1.9 eV a molecule (47% to 57% of the mean size). Their spread doesn't show this error, and how it's shared among the steps is unknown.", "A random 162 steps were searched again on PET-MAD alone, about three times as hard and from another seed. In rev-vdW-DF2 its top was over 0.1 eV lower (about 14% of a typical barrier) in 24, and that much higher in 11. Only 10 of the lower ones were converged saddles that lead to the products, and those were at most 0.5 eV lower.", "As a test of the program alone, VASP made r²SCAN+rVV10 single points on the same structures for 1099 steps of smaller fragments without spin. Its barriers differed from our DFT code's by a mean 0.004 eV (0.6% of their mean size), and by at most 0.03."], "outcome": "Its barrier is unknown, which doesn't show that the step is slow. The search with the potential found no path from these reactants to these products.", "reaction_energy_eV": {"r²SCAN+rVV10": -0.15, "optB88-vdW": 0.17, "RPBE": 0.34, "signs": "differ"}, "notes": ["Whatever has over nine atoms other than H is in a wider cell than the rest. Each energy is taken against its own cell's clean slab."], "doubts": ["Some of these results are doubtful; see the notes after them."], "notes_on_the_results": {"doubts": ["Ir(hfac)(CO)* is 0.28 eV higher in rev-vdW-DF2 in the lowest pose found with no bond past the usual limit."]}, "run_times": ["a search for a fragment's poses with the learned potential PET-MAD (144 atoms): 3,826 s on 16 vCPUs (AMD EPYC).", "a search for a step's saddles with the learned potential PET-MAD (145 atoms): 6,453 s on 16 vCPUs (AMD EPYC)."]}